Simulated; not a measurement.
{"formula": "Ba2EuPaO6", "space_group": "P2_1/c", "property": "orbital make-up of the electronic states", "method": {"name": "r²SCAN, with Löwdin's projections of the states", "program": "our DFT code", "known_error": "In our tests on 61 crystals, our DFT code and VASP agreed within 0.05 eV on a centre and 1 point on a share nine times in ten, but another choice of orbitals often changes a share by 10 to 60% of itself, and typically moves a centre by 0.1 eV, or by 0.3 for an early metal's d and 0.7 for a metal's p."}, "notes": ["Our DFT code projects the states on free atoms' orbitals, made orthogonal by Löwdin's method, and our own script averages over energy, so counts and shares are approximate.", "A shell's centre is the mean energy of the middle 80% of its filled states, over all its element's atoms, and its marks are the means around their 10% and 90% points. Its count includes its share of the bonds, so a formally empty shell has one too.", "What a shell has below the lowest energy that is counted, as in the 2s bands of N, O and F, is left out, so its count can be short.", "Energies are from the valence-band top, and states are counted down to −12 eV, or −17 for Ba 5p. A shell may have gaps between its marks, so its centre is a mean and needn't be a level. Weight in a distant band can pull a mark far out, and the centre too.", "In reality the 5f states of Pa are much changed by spin–orbit coupling and by correlation, which are left out, so their figures are only a rough guide.", "The shares of the highest filled and the lowest empty state are means over any states that are degenerate with them. Those within 0.3 eV can differ, since a flatter band nearby can outweigh that state.", "The rest of the states lies in shells that aren't named, such as most elements' outer s, or in no orbital, as between the atoms. Most metals' empty p shells aren't projected on, so their neighbours' counts and shares take in part of that weight.", "The empty d shell of Ba is projected on for the shares, and not for the counts.", "The d shells of Ba, Eu and Pa are wide enough to take in part of the neighbours' states, so their weight in the filled states can be too high.", "These states are calculated without spin–orbit coupling, which would split Ba 5p and Eu 4f.", "The remaining notes are on the crystal's structure and ground state.", "Few compounds of Pa have been made, so a missing competing phase is likelier than usual.", "r²SCAN puts Eu's filled 4f levels too high, which narrows the gap of a compound of divalent Eu or closes it, and its volume can be 5% too small. It also binds trivalent Eu too weakly, by about 0.6 eV for each Eu atom beyond its usual error, in our test against measurement.", "Beside the open 4f shell of trivalent Ce, Eu or Yb, the gap in r²SCAN usually opens at the 4f levels, and was 4 to 8 times too narrow in our tests on five oxides.", "r²SCAN can choose the wrong magnetic order, or give one to a crystal that really has none."], "caution": "The crystal's structure or ground state is in some doubt; see the notes after the results.", "structure": {"cell": {"a": 6.251, "b": 6.23, "c": 10.768, "beta": 125.3}, "sites": [["Ba", "4e", 0.257, 0.0228, 0.75], ["Eu", "2a", 0, 0, 0], ["Pa", "2d", 0.5, 0, 0.5], ["O", "4e", 0.1789, 0.0219, 0.2584], ["O", "4e", 0.2715, 0.7154, 0.0401], ["O", "4e", 0.3322, 0.2291, 0.0461]], "relaxed_in": "r²SCAN", "starting_structure": "a guess, made by putting other elements into another crystal's structure, and relaxing or resizing it with learned potentials"}, "values": {"filled_shells": {"Ba 5p": {"electrons_per_atom": 5.9, "centre_eV": -11.4, "lower_mark_eV": -11.6, "upper_mark_eV": -10.6}, "Eu 5d": {"electrons_per_atom": 1.3, "centre_eV": -2.76, "lower_mark_eV": -6.0, "upper_mark_eV": -1.5}, "Eu 4f": {"electrons_per_atom": 6.2, "centre_eV": -0.91, "lower_mark_eV": -2.0, "upper_mark_eV": -0.2}, "Pa 6d": {"electrons_per_atom": 1.8, "centre_eV": -3.15, "lower_mark_eV": -5.4, "upper_mark_eV": -2.5}, "Pa 5f": {"electrons_per_atom": 1.5, "centre_eV": -2.0, "lower_mark_eV": -2.7, "upper_mark_eV": -1.0}, "O 2p": {"electrons_per_atom": 4.9, "centre_eV": -2.15, "lower_mark_eV": -3.4, "upper_mark_eV": -1.0}}, "shares_within_0.3_eV_of_the_valence_band_top_percent": {"Eu 4f": 68, "O 2p": 25, "Pa 5f": 3, "Ba 5d": 1, "the rest": 3}, "shares_within_0.3_eV_of_the_conduction_band_bottom_percent": {"Eu 4f": 83, "O 2p": 12, "Pa 5f": 2, "the rest": 2}, "shares_of_the_highest_filled_state_percent": {"Eu 4f": 52, "O 2p": 39, "Pa 5f": 4, "Ba 5d": 1, "the rest": 5}, "shares_of_the_lowest_empty_state_percent": {"Eu 4f": 90, "O 2p": 7, "Pa 6d": 1, "the rest": 2}, "other_spins_edge_below_the_valence_band_top_eV": 0.71, "other_spins_edge_above_the_conduction_band_bottom_eV": 2.62, "top_and_bottom_have_opposite_spins": false}, "ground_state": {"method": "r²SCAN", "program": "our DFT code", "energy_above_hull_meV_per_atom": 0, "magnetic_order": "ferromagnetic", "kind_of_order_is_decided_in_this_method": false}, "notes_on_the_results": {"notes": ["The highest energy at which Ba 5p holds most of the states is −11.19 eV, and the next band begins 7.30 eV above that.", "The remaining notes are on the crystal's structure and ground state.", "Learned potentials relaxed some other structures of this formula and put them higher, and DFT didn't calculate them, so one may still be lower.", "Its Eu has a moment of about 6 μB, which marks it as trivalent, or nearly so. The real trivalent ion has no moment in its ground state, since its orbital moment, which is left out here, cancels its spin. r²SCAN also puts its one empty majority-spin 4f level at or just above the Fermi level, which closes any real gap or makes it far too narrow.", "The magnetic order is undecided, since the lowest states are too close to rank with confidence.", "The gap depends on the order: in r²SCAN and on the same k-points, another state, with opposed spins and no net moment, has a gap that is 0.08 eV wider."]}, "run_times": {"this_property": ["Our DFT code, r²SCAN single point with density of states, 2 runs (20 atoms, 100 k-points, 567-point k-mesh for the density of states, spin-polarised): 3.9 to 4.3 min each on 16 vCPUs (Intel Xeon).", "Of these, the runs added for the analysis of the shells (methods run: r²SCAN) used 62 vCPU-minutes.", "Of these, the runs added for the analysis of the band edges (methods run: r²SCAN) used 69 vCPU-minutes.", "A calculation may also rest on runs that weren't added for it."]}}